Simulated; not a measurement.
{"formula": "Na2S2O6", "space_group": "P-31m", "property": "spin–orbit splittings at the band edges", "method": {"name": "r²SCAN with spin–orbit coupling", "program": "dft", "known_error": "In our tests on 11 semiconductors with no atom heavier than tellurium, r²SCAN's split-off energies were typically 5% under the measured ones (in Carrier and Wei, arXiv:cond-mat/0403409), while its gaps are usually too narrow, and its spin splittings have had only one test against measurement (Sakano et al., arXiv:1205.3005)."}, "notes": ["The bands, and so the gap, were made self-consistent with spin–orbit coupling, with no atom moved.", "The crystal has an inversion, which with time reversal keeps every level twofold, so no band's spins are split.", "Coordinates of k are in the reciprocal axes of the conventional cell.", "The remaining notes are on the crystal's structure and ground state.", "The gap in r²SCAN is typically 20 to 30% too narrow, by our tests."], "caution": "The crystal's structure or ground state is in some doubt; see the notes after the results.", "values": {"r²SCAN_gap_without_the_coupling_eV": 5.53, "r²SCAN_gap_with_the_coupling_eV": 5.53, "valence_top_at": "near k = (0.17, 0, 0.5)", "conduction_bottom_at": "A", "valence_spin_splitting_meV": 0, "valence_spin_splitting_coefficient_α_eV_Å": 0, "conduction_spin_splitting_meV": 0, "conduction_spin_splitting_coefficient_α_eV_Å": 0}, "structure": {"cell": {"a": 5.308, "c": 5.599}, "sites": [["Na", "2c", "1/3", "2/3", 0], ["S", "2e", 0, 0, 0.3071], ["O", "6k", 0.2662, 0, 0.2411]], "relaxed_in": "r²SCAN", "starting_structure": "a calculated one from the Alexandria database"}, "ground_state": {"method": "r²SCAN", "program": "dft", "energy_above_hull_meV_per_atom": 61, "magnetic_order": "none"}, "notes_on_the_results": {"notes": ["Without the coupling, neither edge is a threefold level that lies clear of the other bands, so no split-off energy is given.", "The remaining notes are on the crystal's structure and ground state.", "Learned potentials relaxed some other structures of this formula and put them higher, and DFT didn't calculate them, so one may still be lower."]}, "run_times": {"this_property": ["r²SCAN+SOC single point with band energies (10 atoms, 81 k-points, with a search for the band edges over many further k-points): 8 s on 16 vCPUs (Intel Xeon)."]}}